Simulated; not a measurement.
{"formula": "Ba2ScPd4Sb3", "space_group": "P-4m2", "property": "plasma frequency and Fermi velocity", "method": {"name": "r²SCAN", "program": "The DFT code and BoltzTraP2 26.3.1", "known_error": "In our tests on 28 metals, its plasma frequencies missed the measured ones by 13% in the median and were mostly too high, most of all in the magnets Fe and FeSn, at 1.7 and 2.6 times the measured."}, "notes": ["BoltzTraP2 interpolated the bands from 228 irreducible k-points. The sums over the Fermi surface are at 300 K, without spin–orbit coupling. The plasma frequency is Drude's, unscreened. All electrons are taken to have one mean free path λ, which isn't calculated. Correlations that make electrons heavier are left out."], "values": {"plasma_frequency_eV": 3.08, "rms_fermi_velocity_1e5_m_per_s": 4.37, "resistivity_times_mean_free_path_1e-16_ohm_m2": 23.9, "lowest_plasma_frequency_eV": 2.27, "highest_plasma_frequency_eV": 3.41, "resistivity_times_mean_free_path_along_best_axis_1e-16_ohm_m2": 19.2, "resistivity_times_mean_free_path_along_worst_axis_1e-16_ohm_m2": 45.9}, "structure": {"cell": {"a": 4.661, "c": 11.135}, "sites": [["Ba", "2g", 0, 0.5, 0.2631], ["Sc", "1a", 0, 0, 0], ["Pd", "1c", 0.5, 0.5, 0.5], ["Pd", "1d", 0, 0, 0.5], ["Pd", "2g", 0, 0.5, 0.8699], ["Sb", "1b", 0.5, 0.5, 0], ["Sb", "2g", 0, 0.5, 0.6247]], "relaxed_in": "r²SCAN", "starting_structure": "a calculated one from the Alexandria database"}, "ground_state": {"method": "r²SCAN", "program": "dft", "energy_above_hull_meV_per_atom": 99, "magnetic_order": "none"}, "notes_on_the_results": {"notes": ["The plasma frequency is 3.41 eV in the ab plane and 2.27 along c, with a root mean square of 3.08. On their own k-mesh, these sums have 0.46 states per eV and atom at the Fermi level.", "The resistivity times λ is 19.2 × 10⁻¹⁶ Ω m² in the ab plane and 45.9 along c, with a harmonic mean of 23.9."]}, "run_times": {"this_property": ["r²SCAN single point with band energies (10 atoms, 196 k-points, bands at 40 k-points): 50 s on 4 vCPUs (Intel Xeon).", "r²SCAN single point with band energies, 4 runs (10 atoms, 196 k-points): from 16 s (bands at 92 k-points) to 69 s (bands at 320 k-points) on 16 vCPUs (Intel Xeon), summing to 2.5 min.", "BoltzTraP2, band interpolation and Boltzmann transport, 3 runs (10 atoms, 5 bands): from 2 s (40 irreducible k-points) to 2 s (228 irreducible k-points) on 4 vCPUs (AMD EPYC), summing to 6 s.", "Together these used 43 vCPU-minutes."]}}